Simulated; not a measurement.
{"material": "NbNi₃ on diamond(110)", "family": "contacts to diamond", "design": {"semiconductor": "diamond", "face": "(110)", "contact": "NbNi3", "termination": null}, "name": "NbNi₃ on diamond(110)", "semiconductor": "diamond", "semiconductor_face": "(110)", "contact": "NbNi3", "contact_structure": "relaxed from COD 1522733", "contact_space_group": "Pmmn", "spin": "none, so any magnetic order is left out", "terminating_element": null, "segregated_element": null, "method": "Periodic cells of alternating semiconductor and contact, each with two interfaces and its own orientation of the contact, which takes the strain. The learned potential PET-MAD chose each cell's endings and arrangement. Our DFT code then relaxed all but the semiconductor's middle in r²SCAN (PAW, 480 eV). A barrier joins r²SCAN's Fermi level to the bulk's HSE06 band edges through the electrostatic potential in that middle, with spin–orbit coupling in the valence edge. It and the interface energy are means of the cell's two interfaces. The interface energy is against the bulk semiconductor and the strained contact, whose strain energy is the learned potential's, at the chemical potentials given, which are in the middle of any range that is left free, and against the pure element for any added atoms. That with no reservoir has each cell at the potentials that favour it least, of those that the two crystals allow. A relaxation has settled once its forces are under 0.12 eV/Å and the next step promises under 0.03 eV, or once they are under 0.35 eV/Å and two steps have gained under 0.03 eV.", "check_against_measurements": {"summary": "This method failed its comparison with measurements on such contacts. Against published hole barriers of 38 contacts on bare or terminated diamond, it was 0.62 eV off (root mean square), and 0.31 eV too high on average. The difference between two contacts or terminations was 0.66 eV off, which ties with the 0.67 eV of predicting none. Compounds and interface energies are unchecked. That comparison came before terminated faces were made to keep their order, and a rerun of most of those cases was no better. The calculated gap is 5.30 eV, against a measured 5.47 (as quoted by Baumann and Nemanich, Journal of Applied Physics 83, 2072, 1998). So these values are this method's, and aren't known to be a real contact's.", "properties": {}}, "notes": ["every interface is clean and at 0 K; the search lets the outer 3 to 4 Å of each crystal mix, which for a reactive metal can take up most or all of the contact, as that may be only 11 Å thick", "the search is short and can miss the lowest arrangement, and the barriers have no image lowering or band bending", "the k-mesh is shifted to leave out the zone's centre, so states at a band's very edge aren't sampled; a negative barrier means that the Fermi level lies in the band, and its size is rough", "VASP supplied the band edges' small steps from the k-mesh to the true extrema, and the spin–orbit shift"], "electron_barrier_eV": 4.2, "hole_barrier_eV": 1.1, "hse06_band_gap_eV": 5.3, "interface_energy_J_per_m2": 3.83, "interface_energy_with_no_reservoir_J_per_m2": 3.97, "values_are": "means over the cells", "cells_without_a_result": 0, "barrier_standard_error_eV": 0.1, "barrier_standard_error_is": "from the 0.14 eV by which such a contact's cells usually scatter", "chemical_potentials_against_the_elements_eV": {"C": 0.0, "Nb": -0.56, "Ni": -0.19}, "cells": [{"contact_face": "(010)", "contact_strains_percent": [-2.5, -3.3], "area_angstrom2": 53.8, "formula": "C168Nb21Ni57", "electron_barrier_eV": 4.26, "hole_barrier_eV": 1.04, "interface_energy_J_per_m2": 4.03, "k_mesh": [6, 2, 1], "largest_force_eV_per_angstrom": 0.343, "relaxation_settled": true, "thickest_mixed_layer_angstrom": 0.0, "contact_atoms": 78, "contact_atoms_over_3.6_angstrom_from_the_semiconductors": 56, "structure_from_the_learned_potential": {"lattice_angstrom": [[2.518, 3.561, 0.0], [-10.071, 7.121, 0.0], [2.926, -2.996, 35.629]], "species": ["Ni", "Ni", "Ni", "Nb", "Nb", "Nb", "Ni", "Ni", "Ni", "Ni", "Ni", "Ni", "Nb", "Nb", "Nb", "Ni", "Ni", "Ni", "C", "C", "C", "C", "C", "C", "C", "C", "C", "C", "C", "C", "C", "C", "C", "C", "C", "C", "C", "C", "C", "C", "C", "C", "C", "C", "C", "C", "C", "C", "C", "C", "C", "C", "C", "C", "C", "C", "C", "C", "C", "C", "C", "C", "C", "C", "C", "C", "C", "C", "C", "C", "C", "C", "C", "C", "C", "C", "C", "C", "C", "C", "C", "C", "C", "C", "C", "C", "C", "C", "C", "C", "C", "C", "C", "C", "C", "C", "C", "C", "C", "C", "C", "C", "C", "C", "C", "C", "C", "C", "C", "C", "C", "C", "C", "C", "C", "C", "C", "C", "C", "C", "C", "C", "C", "C", "C", "C", "C", "C", "C", "C", "C", "C", "C", "C", "C", "C", "C", "C", "C", "C", "C", "C", "C", "C", "C", "C", "C", "C", "C", "C", "C", "C", "C", "C", "C", "C", "C", "C", "C", "C", "C", "C", "C", "C", "C", "C", "C", "C", "C", "C", "C", "C", "C", "C", "C", "C", "C", "C", "C", "C", "C", "C", "C", "C", "C", "C", "Ni", "Ni", "Ni", "Nb", "Nb", "Nb", "Ni", "Ni", "Ni", "Ni", "Ni", "Ni", "Nb", "Nb", "Nb", "Ni", "Ni", "Ni", "Ni", "Ni", "Ni", "Ni", "Ni", "Ni", "Ni", "Ni", "Ni", "Nb", "Nb", "Nb", "Ni", "Ni", "Ni", "Ni", "Ni", "Ni", "Ni", "Ni", "Ni", "Nb", "Nb", "Nb", "Ni", "Ni", "Ni", "Ni", "Ni", "Ni", "Ni", "Ni", "Ni", "Nb", "Nb", "Nb", "Ni", "Ni", "Ni", "Ni", "Ni", "Ni"], "cartesian_positions_angstrom": [[-6.803, 9.524, -11.415], [-0.12, 4.727, -11.331], [-3.468, 7.103, -11.33], [-6.794, 5.99, -11.327], [-0.063, 1.244, -11.281], [-3.445, 3.574, -11.261], [-5.51, 7.763, -10.188], [1.222, 3.051, -10.109], [-2.187, 5.391, -10.094], [-4.706, 5.353, -10.04], [-1.353, 3.018, -10.019], [-7.969, 7.854, -10.011], [-6.632, 9.625, -8.782], [-0.106, 4.77, -8.687], [-3.556, 7.06, -8.641], [-6.481, 6.334, -8.56], [0.12, 1.577, -8.527], [-3.222, 3.982, -8.417], [-3.749, 5.338, -6.937], [-5.028, 6.179, -6.932], [-1.255, 1.847, -6.919], [-2.553, 2.689, -6.917], [-6.286, 5.32, -6.92], [-0.008, 2.696, -6.904], [-7.566, 6.147, -6.898], [1.235, 1.873, -6.886], [-2.51, 6.191, -6.883], [-1.254, 5.377, -6.878], [-7.557, 9.749, -6.856], [-6.314, 8.912, -6.833], [-8.828, 7.994, -5.705], [-7.566, 7.119, -5.694], [-5.037, 7.108, -5.686], [-1.268, 0.902, -5.68], [-3.776, 7.979, -5.679], [-6.302, 7.967, -5.678], [-0.015, 0.02, -5.672], [-0.011, 3.6, -5.678], [-3.778, 4.434, -5.668], [-2.511, 3.586, -5.667], [-1.259, 4.466, -5.66], [-5.036, 3.553, -5.661], [-1.258, 1.787, -4.412], [1.256, 1.778, -4.422], [-6.3, 5.335, -4.414], [-5.039, 6.222, -4.414], [-7.564, 6.218, -4.416], [0.001, 2.673, -4.408], [-6.304, 8.886, -4.409], [-7.56, 9.792, -4.405], [-3.776, 5.346, -4.408], [-2.517, 2.672, -4.409], [-2.514, 6.233, -4.395], [-1.259, 5.343, -4.394], [-7.553, 7.121, -3.147], [-6.294, 8.011, -3.147], [-2.518, 7.121, -3.147], [-3.777, 4.451, -3.147], [-5.036, 7.121, -3.147], [-3.777, 8.011, -3.147], [-2.518, 3.561, -3.147], [-1.259, 4.451, -3.147], [-7.553, 10.682, -3.147], [-8.812, 8.011, -3.147], [0.0, 3.561, -3.147], [-1.259, 0.89, -3.147], [-6.294, 8.902, -1.888], [-7.553, 6.231, -1.888], [-3.777, 5.341, -1.888], [-2.518, 6.231, -1.888], [-6.294, 5.341, -1.888], [-5.036, 6.231, -1.888], [-1.259, 5.341, -1.888], [-2.518, 2.67, -1.888], [-8.812, 8.902, -1.888], [-7.553, 9.792, -1.888], [-1.259, 1.78, -1.888], [0.0, 2.67, -1.888], [-7.553, 7.121, -0.629], [-6.294, 8.011, -0.629], [-2.518, 7.121, -0.629], [-3.777, 4.451, -0.629], [-5.036, 7.121, -0.629], [-3.777, 8.011, -0.629], [-2.518, 3.561, -0.629], [-1.259, 4.451, -0.629], [-7.553, 10.682, -0.629], [-8.812, 8.011, -0.629], [0.0, 3.561, -0.629], [1.259, 4.451, -0.629], [-6.294, 8.902, 0.629], [-7.553, 6.231, 0.629], [-3.777, 5.341, 0.629], [-2.518, 6.231, 0.629], [-6.294, 5.341, 0.629], [-5.036, 6.231, 0.629], [-1.259, 5.341, 0.629], [-2.518, 2.67, 0.629], [-8.812, 8.902, 0.629], [-7.553, 9.792, 0.629], [-1.259, 1.78, 0.629], [0.0, 2.67, 0.629], [-7.553, 7.121, 1.888], [-6.294, 8.011, 1.888], [-2.518, 7.121, 1.888], [-3.777, 4.451, 1.888], [-5.036, 7.121, 1.888], [-3.777, 8.011, 1.888], [-2.518, 3.561, 1.888], [-1.259, 4.451, 1.888], [-7.553, 10.682, 1.888], [-8.812, 8.011, 1.888], [0.0, 3.561, 1.888], [1.259, 4.451, 1.888], [-6.294, 8.902, 3.147], [-7.553, 6.231, 3.147], [-3.777, 5.341, 3.147], [-2.518, 6.231, 3.147], [-6.294, 5.341, 3.147], [-5.036, 6.231, 3.147], [-1.259, 5.341, 3.147], [-2.518, 2.67, 3.147], [-8.812, 8.902, 3.147], [-7.553, 9.792, 3.147], [-1.259, 1.78, 3.147], [0.0, 2.67, 3.147], [-6.3, 8.004, 4.401], [-5.036, 7.121, 4.398], [-3.781, 8.013, 4.402], [-3.775, 4.453, 4.408], [-5.037, 3.568, 4.405], [-1.256, 4.447, 4.408], [-0.006, -0.005, 4.41], [-7.562, 7.117, 4.406], [1.259, 4.448, 4.406], [-8.82, 8.005, 4.404], [-2.518, 3.562, 4.406], [0.003, 3.559, 4.402], [-6.299, 8.898, 5.653], [-3.776, 5.349, 5.664], [-6.297, 5.346, 5.658], [-5.038, 6.236, 5.652], [-7.558, 9.785, 5.666], [-7.56, 6.23, 5.663], [-2.518, 6.24, 5.662], [-1.267, 1.776, 5.668], [-1.264, 5.344, 5.663], [-0.007, 2.669, 5.663], [-8.819, 8.896, 5.663], [-2.522, 2.674, 5.67], [-6.299, 8.009, 6.903], [-5.042, 7.122, 6.905], [-6.3, 4.455, 6.915], [-3.771, 4.461, 6.924], [-5.033, 3.579, 6.92], [-7.556, 7.115, 6.923], [-7.569, 10.677, 6.924], [-1.264, 4.458, 6.921], [-0.014, 3.548, 6.922], [-8.818, 7.992, 6.921], [1.24, 4.439, 6.93], [-2.518, 3.567, 6.933], [-5.039, 6.236, 8.166], [-6.292, 8.894, 8.168], [-6.296, 5.364, 8.176], [-3.779, 5.39, 8.182], [-7.552, 9.757, 8.185], [-1.274, 5.368, 8.188], [-7.556, 6.216, 8.185], [-2.521, 6.257, 8.191], [-0.004, 2.628, 8.187], [-8.813, 8.884, 8.19], [-2.531, 2.655, 8.21], [-1.266, 1.779, 8.207], [-0.024, 3.571, 9.343], [-1.265, 4.405, 9.365], [-5.035, 7.158, 9.379], [-6.29, 7.971, 9.39], [-2.549, 3.658, 9.395], [1.24, 4.364, 9.409], [-3.784, 4.498, 9.425], [-7.547, 10.664, 9.425], [-5.027, 3.638, 9.431], [-3.812, 8.02, 9.422], [-8.806, 7.963, 9.444], [-7.53, 7.121, 9.451], [-7.02, 5.74, 10.917], [-3.663, 3.314, 11.034], [-0.196, 0.982, 11.069], [-7.344, 8.834, 11.153], [-3.894, 6.508, 11.177], [-0.347, 4.258, 11.298], [-1.686, 2.486, 12.525], [-5.141, 4.766, 12.516], [-8.491, 7.114, 12.546], [-5.973, 7.145, 12.591], [-2.566, 4.802, 12.613], [0.773, 2.396, 12.705], [-7.234, 5.329, 13.757], [-3.854, 2.998, 13.784], [-0.509, 0.622, 13.838], [-3.91, 6.479, 13.826], [-7.254, 8.858, 13.836], [-0.518, 4.16, 13.922], [-5.966, 7.129, 15.126], [0.767, 2.396, 15.19], [-2.603, 4.784, 15.15], [-8.456, 7.158, 15.165], [-1.733, 2.443, 15.196], [-5.109, 4.787, 15.156], [-7.163, 5.436, 16.435], [-0.441, 0.692, 16.468], [-3.805, 3.079, 16.447], [-7.18, 8.958, 16.456], [-0.467, 4.236, 16.484], [-3.837, 6.593, 16.443], [-8.454, 7.164, 17.748], [-1.737, 2.427, 17.762], [-5.103, 4.795, 17.737], [-5.961, 7.134, 17.772], [0.76, 2.39, 17.788], [-2.604, 4.772, 17.776], [-7.254, 8.865, 19.068], [-0.537, 4.124, 19.077], [-3.897, 6.498, 19.052], [-7.233, 5.342, 19.061], [-0.515, 0.591, 19.078], [-3.873, 2.971, 19.062], [-5.962, 7.143, 20.35], [0.755, 2.386, 20.362], [-2.599, 4.767, 20.35], [-8.457, 7.164, 20.39], [-1.739, 2.418, 20.391], [-5.097, 4.801, 20.371], [-7.161, 5.45, 21.68], [-0.447, 0.686, 21.695], [-3.799, 3.066, 21.668], [-7.192, 8.963, 21.684], [-0.466, 4.211, 21.684], [-3.825, 6.608, 21.651], [-8.463, 7.158, 22.972], [-1.743, 2.409, 22.971], [-5.091, 4.814, 22.939], [-5.958, 7.154, 22.98], [0.75, 2.379, 23.001], [-2.59, 4.768, 22.95]]}, "structure_relaxed_in_r2scan": {"lattice_angstrom": [[2.518, 3.561, 0.0], [-10.071, 7.121, 0.0], [2.994, -2.944, 35.61]], "species": ["Ni", "Ni", "Ni", "Nb", "Nb", "Nb", "Ni", "Ni", "Ni", "Ni", "Ni", "Ni", "Nb", "Nb", "Nb", "Ni", "Ni", "Ni", "C", "C", "C", "C", "C", "C", "C", "C", "C", "C", "C", "C", "C", "C", "C", "C", "C", "C", "C", "C", "C", "C", "C", "C", "C", "C", "C", "C", "C", "C", "C", "C", "C", "C", "C", "C", "C", "C", "C", "C", "C", "C", "C", "C", "C", "C", "C", "C", "C", "C", "C", "C", "C", "C", "C", "C", "C", "C", "C", "C", "C", "C", "C", "C", "C", "C", "C", "C", "C", "C", "C", "C", "C", "C", "C", "C", "C", "C", "C", "C", "C", "C", "C", "C", "C", "C", "C", "C", "C", "C", "C", "C", "C", "C", "C", "C", "C", "C", "C", "C", "C", "C", "C", "C", "C", "C", "C", "C", "C", "C", "C", "C", "C", "C", "C", "C", "C", "C", "C", "C", "C", "C", "C", "C", "C", "C", "C", "C", "C", "C", "C", "C", "C", "C", "C", "C", "C", "C", "C", "C", "C", "C", "C", "C", "C", "C", "C", "C", "C", "C", "C", "C", "C", "C", "C", "C", "C", "C", "C", "C", "C", "C", "C", "C", "C", "C", "C", "C", "Ni", "Ni", "Ni", "Nb", "Nb", "Nb", "Ni", "Ni", "Ni", "Ni", "Ni", "Ni", "Nb", "Nb", "Nb", "Ni", "Ni", "Ni", "Ni", "Ni", "Ni", "Ni", "Ni", "Ni", "Ni", "Ni", "Ni", "Nb", "Nb", "Nb", "Ni", "Ni", "Ni", "Ni", "Ni", "Ni", "Ni", "Ni", "Ni", "Nb", "Nb", "Nb", "Ni", "Ni", "Ni", "Ni", "Ni", "Ni", "Ni", "Ni", "Ni", "Nb", "Nb", "Nb", "Ni", "Ni", "Ni", "Ni", "Ni", "Ni"], "cartesian_positions_angstrom": [[-6.932, 9.47, -11.422], [-0.265, 4.653, -11.304], [-3.601, 7.016, -11.307], [-6.929, 5.898, -11.345], [-0.207, 1.192, -11.286], [-3.577, 3.496, -11.236], [-5.664, 7.68, -10.212], [1.095, 2.957, -10.16], [-2.312, 5.311, -9.979], [-4.83, 5.294, -10.057], [-1.476, 2.949, -9.995], [-8.12, 7.767, -10.063], [-6.802, 9.507, -8.791], [-0.149, 4.632, -8.619], [-3.762, 7.001, -8.626], [-6.671, 6.183, -8.63], [0.038, 1.542, -8.536], [-3.607, 3.787, -8.387], [-3.776, 5.314, -6.971], [-5.059, 6.169, -6.913], [-1.264, 1.843, -6.9], [-2.565, 2.662, -6.907], [-6.323, 5.33, -6.911], [-0.022, 2.707, -6.905], [-7.588, 6.137, -6.852], [1.212, 1.862, -6.858], [-2.493, 6.187, -6.917], [-1.256, 5.348, -6.859], [-7.583, 9.741, -6.824], [-6.332, 8.914, -6.818], [-8.836, 8.0, -5.694], [-7.571, 7.127, -5.698], [-5.044, 7.09, -5.682], [-1.265, 0.913, -5.674], [-3.787, 7.958, -5.681], [-6.308, 7.966, -5.669], [-0.022, 0.024, -5.669], [-0.004, 3.606, -5.66], [-3.781, 4.434, -5.674], [-2.522, 3.571, -5.668], [-1.268, 4.445, -5.645], [-5.039, 3.544, -5.675], [-1.262, 1.792, -4.404], [1.252, 1.787, -4.412], [-6.298, 5.33, -4.421], [-5.041, 6.219, -4.406], [-7.558, 6.22, -4.414], [-0.003, 2.676, -4.408], [-6.299, 8.893, -4.405], [-7.561, 9.793, -4.403], [-3.784, 5.335, -4.414], [-2.526, 2.67, -4.401], [-2.526, 6.228, -4.4], [-1.269, 5.341, -4.392], [-7.553, 7.121, -3.147], [-6.294, 8.011, -3.147], [-2.518, 7.121, -3.147], [-3.777, 4.451, -3.147], [-5.036, 7.121, -3.147], [-3.777, 8.011, -3.147], [-2.518, 3.561, -3.147], [-1.259, 4.451, -3.147], [-7.553, 10.682, -3.147], [-8.812, 8.011, -3.147], [0.0, 3.561, -3.147], [-1.259, 0.89, -3.147], [-6.294, 8.902, -1.888], [-7.553, 6.231, -1.888], [-3.777, 5.341, -1.888], [-2.518, 6.231, -1.888], [-6.294, 5.341, -1.888], [-5.036, 6.231, -1.888], [-1.259, 5.341, -1.888], [-2.518, 2.67, -1.888], [-8.812, 8.902, -1.888], [-7.553, 9.792, -1.888], [-1.259, 1.78, -1.888], [0.0, 2.67, -1.888], [-7.553, 7.121, -0.629], [-6.294, 8.011, -0.629], [-2.518, 7.121, -0.629], [-3.777, 4.451, -0.629], [-5.036, 7.121, -0.629], [-3.777, 8.011, -0.629], [-2.518, 3.561, -0.629], [-1.259, 4.451, -0.629], [-7.553, 10.682, -0.629], [-8.812, 8.011, -0.629], [0.0, 3.561, -0.629], [1.259, 4.451, -0.629], [-6.294, 8.902, 0.629], [-7.553, 6.231, 0.629], [-3.777, 5.341, 0.629], [-2.518, 6.231, 0.629], [-6.294, 5.341, 0.629], [-5.036, 6.231, 0.629], [-1.259, 5.341, 0.629], [-2.518, 2.67, 0.629], [-8.812, 8.902, 0.629], [-7.553, 9.792, 0.629], [-1.259, 1.78, 0.629], [0.0, 2.67, 0.629], [-7.553, 7.121, 1.888], [-6.294, 8.011, 1.888], [-2.518, 7.121, 1.888], [-3.777, 4.451, 1.888], [-5.036, 7.121, 1.888], [-3.777, 8.011, 1.888], [-2.518, 3.561, 1.888], [-1.259, 4.451, 1.888], [-7.553, 10.682, 1.888], [-8.812, 8.011, 1.888], [0.0, 3.561, 1.888], [1.259, 4.451, 1.888], [-6.294, 8.902, 3.147], [-7.553, 6.231, 3.147], [-3.777, 5.341, 3.147], [-2.518, 6.231, 3.147], [-6.294, 5.341, 3.147], [-5.036, 6.231, 3.147], [-1.259, 5.341, 3.147], [-2.518, 2.67, 3.147], [-8.812, 8.902, 3.147], [-7.553, 9.792, 3.147], [-1.259, 1.78, 3.147], [0.0, 2.67, 3.147], [-6.295, 8.008, 4.402], [-5.036, 7.117, 4.404], [-3.778, 8.006, 4.398], [-3.774, 4.446, 4.402], [-5.035, 3.56, 4.406], [-1.258, 4.452, 4.406], [0.001, -0.004, 4.41], [-7.555, 7.119, 4.408], [1.258, 4.442, 4.407], [-8.812, 8.009, 4.407], [-2.514, 3.559, 4.409], [-0.004, 3.557, 4.408], [-6.301, 8.898, 5.662], [-3.772, 5.347, 5.656], [-6.298, 5.339, 5.654], [-5.038, 6.228, 5.657], [-7.559, 9.787, 5.671], [-7.556, 6.225, 5.664], [-2.511, 6.233, 5.665], [-1.26, 1.777, 5.667], [-1.254, 5.341, 5.666], [0.001, 2.666, 5.669], [-8.814, 8.893, 5.669], [-2.516, 2.671, 5.673], [-6.293, 8.009, 6.916], [-5.033, 7.128, 6.9], [-6.29, 4.459, 6.917], [-3.778, 4.465, 6.923], [-5.032, 3.573, 6.922], [-7.556, 7.121, 6.925], [-7.556, 10.666, 6.944], [-1.262, 4.454, 6.924], [0.001, 3.554, 6.924], [-8.818, 8.0, 6.932], [1.259, 4.442, 6.935], [-2.523, 3.574, 6.93], [-5.036, 6.237, 8.158], [-6.29, 8.887, 8.192], [-6.289, 5.358, 8.186], [-3.777, 5.39, 8.178], [-7.556, 9.738, 8.205], [-1.266, 5.37, 8.189], [-7.55, 6.22, 8.186], [-2.515, 6.253, 8.193], [-0.009, 2.631, 8.19], [-8.817, 8.875, 8.207], [-2.533, 2.67, 8.216], [-1.272, 1.79, 8.22], [-0.021, 3.58, 9.338], [-1.271, 4.406, 9.345], [-5.018, 7.133, 9.377], [-6.254, 7.971, 9.435], [-2.546, 3.648, 9.383], [1.242, 4.363, 9.374], [-3.78, 4.49, 9.422], [-7.568, 10.672, 9.435], [-5.022, 3.627, 9.417], [-3.807, 8.006, 9.422], [-8.821, 7.95, 9.435], [-7.536, 7.096, 9.489], [-7.364, 5.573, 10.908], [-3.718, 3.337, 11.058], [-0.347, 0.853, 11.15], [-7.517, 8.784, 11.145], [-3.906, 6.43, 11.137], [-0.475, 4.184, 11.309], [-1.79, 2.444, 12.58], [-5.222, 4.747, 12.516], [-8.581, 7.089, 12.58], [-6.061, 7.109, 12.5], [-2.648, 4.758, 12.674], [0.662, 2.356, 12.735], [-7.322, 5.292, 13.755], [-3.946, 2.993, 13.804], [-0.602, 0.575, 13.87], [-4.003, 6.453, 13.819], [-7.347, 8.813, 13.83], [-0.601, 4.148, 13.939], [-6.046, 7.099, 15.1], [0.685, 2.364, 15.215], [-2.676, 4.768, 15.176], [-8.536, 7.109, 15.162], [-1.82, 2.416, 15.199], [-5.199, 4.766, 15.15], [-7.239, 5.412, 16.433], [-0.52, 0.656, 16.487], [-3.88, 3.059, 16.461], [-7.257, 8.925, 16.449], [-0.539, 4.211, 16.492], [-3.914, 6.568, 16.436], [-8.53, 7.131, 17.75], [-1.808, 2.402, 17.773], [-5.178, 4.769, 17.735], [-6.034, 7.111, 17.755], [0.689, 2.362, 17.794], [-2.676, 4.753, 17.774], [-7.329, 8.828, 19.065], [-0.606, 4.095, 19.083], [-3.971, 6.47, 19.044], [-7.302, 5.318, 19.051], [-0.584, 0.562, 19.087], [-3.938, 2.946, 19.06], [-6.03, 7.124, 20.343], [0.69, 2.36, 20.378], [-2.663, 4.744, 20.35], [-8.528, 7.135, 20.384], [-1.804, 2.39, 20.389], [-5.166, 4.782, 20.355], [-7.229, 5.432, 21.663], [-0.51, 0.664, 21.7], [-3.867, 3.038, 21.651], [-7.259, 8.939, 21.683], [-0.528, 4.185, 21.688], [-3.888, 6.588, 21.638], [-8.539, 7.14, 22.973], [-1.803, 2.368, 22.971], [-5.162, 4.794, 22.93], [-6.019, 7.145, 22.95], [0.687, 2.355, 23.03], [-2.655, 4.743, 22.922]]}}, {"contact_face": "(110)", "contact_strains_percent": [-3.3, -6.4], "area_angstrom2": 26.9, "formula": "C78Nb8Ni22", "electron_barrier_eV": 4.14, "hole_barrier_eV": 1.16, "interface_energy_J_per_m2": 3.62, "k_mesh": [6, 4, 1], "largest_force_eV_per_angstrom": 0.286, "relaxation_settled": true, "thickest_mixed_layer_angstrom": 0.0, "contact_atoms": 30, "contact_atoms_over_3.6_angstrom_from_the_semiconductors": 18, "structure_from_the_learned_potential": {"lattice_angstrom": [[2.518, 3.561, 0.0], [-5.035, 3.561, 0.0], [0.329, -0.396, 29.776]], "species": ["Ni", "Ni", "Ni", "Ni", "Nb", "Nb", "Ni", "Ni", "C", "C", "C", "C", "C", "C", "C", "C", "C", "C", "C", "C", "C", "C", "C", "C", "C", "C", "C", "C", "C", "C", "C", "C", "C", "C", "C", "C", "C", "C", "C", "C", "C", "C", "C", "C", "C", "C", "C", "C", "C", "C", "C", "C", "C", "C", "C", "C", "C", "C", "C", "C", "C", "C", "C", "C", "C", "C", "C", "C", "C", "C", "C", "C", "C", "C", "C", "C", "C", "C", "C", "C", "C", "C", "C", "C", "C", "C", "Ni", "Ni", "Nb", "Nb", "Ni", "Ni", "Ni", "Ni", "Ni", "Ni", "Nb", "Nb", "Ni", "Ni", "Ni", "Ni", "Ni", "Ni", "Nb", "Nb", "Ni", "Ni"], "cartesian_positions_angstrom": [[-2.424, 3.576, -10.802], [-0.716, 0.592, -10.775], [-0.464, 4.795, -10.019], [1.306, 1.904, -10.018], [-0.947, 2.447, -9.072], [-4.196, 3.146, -8.934], [1.045, 3.762, -8.314], [-2.297, 4.401, -8.312], [-2.514, 2.676, -6.965], [0.029, 2.595, -6.934], [-1.269, 1.764, -6.932], [-1.295, 5.425, -6.906], [-3.743, 5.328, -6.875], [-2.541, 6.246, -6.844], [0.0, 3.559, -5.689], [-1.256, 4.445, -5.685], [-2.512, 3.564, -5.678], [1.249, 4.449, -5.662], [-3.77, 4.43, -5.664], [-0.011, 0.031, -5.636], [-0.008, 2.668, -4.416], [-1.265, 5.344, -4.41], [-2.523, 2.671, -4.414], [-1.272, 1.786, -4.405], [1.255, 1.78, -4.402], [-2.529, 6.233, -4.398], [-2.518, 3.561, -3.147], [-1.259, 4.451, -3.147], [-2.518, 7.121, -3.147], [-3.777, 4.451, -3.147], [0.0, 3.561, -3.147], [-1.259, 0.89, -3.147], [-1.259, 5.341, -1.888], [-2.518, 2.67, -1.888], [-3.777, 5.341, -1.888], [-2.518, 6.231, -1.888], [-1.259, 1.78, -1.888], [0.0, 2.67, -1.888], [-2.518, 3.561, -0.629], [-1.259, 4.451, -0.629], [-2.518, 7.121, -0.629], [-3.777, 4.451, -0.629], [0.0, 3.561, -0.629], [1.259, 4.451, -0.629], [-1.259, 5.341, 0.629], [-2.518, 2.67, 0.629], [-3.777, 5.341, 0.629], [-2.518, 6.231, 0.629], [-1.259, 1.78, 0.629], [0.0, 2.67, 0.629], [-2.518, 3.561, 1.888], [-1.259, 4.451, 1.888], [-2.518, 7.121, 1.888], [-3.777, 4.451, 1.888], [0.0, 3.561, 1.888], [1.259, 4.451, 1.888], [-1.259, 5.341, 3.147], [-2.518, 2.67, 3.147], [-3.777, 5.341, 3.147], [-2.518, 6.231, 3.147], [-1.259, 1.78, 3.147], [0.0, 2.67, 3.147], [0.0, -0.004, 4.396], [-3.779, 4.45, 4.396], [-2.522, 3.557, 4.407], [-1.263, 4.448, 4.414], [-0.007, 3.556, 4.41], [1.254, 4.442, 4.409], [-2.522, 6.228, 5.654], [-3.781, 5.337, 5.655], [-0.003, 2.674, 5.666], [-2.511, 2.667, 5.665], [-1.259, 1.783, 5.673], [-1.252, 5.343, 5.677], [-3.756, 4.421, 6.897], [-0.003, 0.025, 6.914], [1.256, 4.449, 6.939], [-2.5, 3.562, 6.922], [0.003, 3.564, 6.944], [-1.253, 4.45, 6.949], [-3.752, 5.325, 8.108], [-2.543, 6.24, 8.126], [0.042, 2.59, 8.171], [-2.502, 2.687, 8.197], [-1.279, 5.405, 8.204], [-1.254, 1.771, 8.234], [-2.281, 4.241, 9.585], [1.059, 3.606, 9.571], [0.441, 1.298, 10.197], [-2.809, 1.997, 10.337], [-2.545, 6.099, 11.281], [-0.772, 3.208, 11.286], [-3.041, 3.852, 12.036], [1.188, 4.43, 12.064], [0.7, 2.159, 12.936], [-1.043, 5.048, 12.926], [-1.572, 2.724, 13.786], [-2.32, 6.991, 13.816], [0.442, 3.991, 14.66], [-2.847, 4.67, 14.669], [-0.027, 1.75, 15.518], [-0.882, 5.858, 15.52], [-1.35, 3.615, 16.38], [1.938, 2.936, 16.374], [-3.626, 4.176, 17.226], [0.662, 4.882, 17.255], [-1.608, 5.447, 18.106], [0.133, 2.558, 18.116]]}, "structure_relaxed_in_r2scan": {"lattice_angstrom": [[2.518, 3.561, 0.0], [-5.035, 3.561, 0.0], [0.292, -0.345, 29.812]], "species": ["Ni", "Ni", "Ni", "Ni", "Nb", "Nb", "Ni", "Ni", "C", "C", "C", "C", "C", "C", "C", "C", "C", "C", "C", "C", "C", "C", "C", "C", "C", "C", "C", "C", "C", "C", "C", "C", "C", "C", "C", "C", "C", "C", "C", "C", "C", "C", "C", "C", "C", "C", "C", "C", "C", "C", "C", "C", "C", "C", "C", "C", "C", "C", "C", "C", "C", "C", "C", "C", "C", "C", "C", "C", "C", "C", "C", "C", "C", "C", "C", "C", "C", "C", "C", "C", "C", "C", "C", "C", "C", "C", "Ni", "Ni", "Nb", "Nb", "Ni", "Ni", "Ni", "Ni", "Ni", "Ni", "Nb", "Nb", "Ni", "Ni", "Ni", "Ni", "Ni", "Ni", "Nb", "Nb", "Ni", "Ni"], "cartesian_positions_angstrom": [[-2.369, 3.568, -10.812], [-0.715, 0.57, -10.766], [-0.427, 4.76, -10.01], [1.336, 1.878, -9.997], [-0.912, 2.442, -9.036], [-4.158, 3.121, -8.973], [1.104, 3.737, -8.305], [-2.258, 4.365, -8.311], [-2.506, 2.668, -6.943], [0.035, 2.61, -6.91], [-1.264, 1.774, -6.912], [-1.282, 5.42, -6.899], [-3.742, 5.355, -6.84], [-2.531, 6.24, -6.844], [0.001, 3.564, -5.677], [-1.252, 4.445, -5.688], [-2.506, 3.557, -5.669], [1.253, 4.452, -5.664], [-3.764, 4.421, -5.655], [-0.007, 0.036, -5.642], [-0.003, 2.668, -4.41], [-1.254, 5.34, -4.413], [-2.51, 2.662, -4.402], [-1.26, 1.782, -4.4], [1.262, 1.787, -4.401], [-2.515, 6.23, -4.402], [-2.518, 3.561, -3.147], [-1.259, 4.451, -3.147], [-2.518, 7.121, -3.147], [-3.777, 4.451, -3.147], [0.0, 3.561, -3.147], [-1.259, 0.89, -3.147], [-1.259, 5.341, -1.888], [-2.518, 2.67, -1.888], [-3.777, 5.341, -1.888], [-2.518, 6.231, -1.888], [-1.259, 1.78, -1.888], [0.0, 2.67, -1.888], [-2.518, 3.561, -0.629], [-1.259, 4.451, -0.629], [-2.518, 7.121, -0.629], [-3.777, 4.451, -0.629], [0.0, 3.561, -0.629], [1.259, 4.451, -0.629], [-1.259, 5.341, 0.629], [-2.518, 2.67, 0.629], [-3.777, 5.341, 0.629], [-2.518, 6.231, 0.629], [-1.259, 1.78, 0.629], [0.0, 2.67, 0.629], [-2.518, 3.561, 1.888], [-1.259, 4.451, 1.888], [-2.518, 7.121, 1.888], [-3.777, 4.451, 1.888], [0.0, 3.561, 1.888], [1.259, 4.451, 1.888], [-1.259, 5.341, 3.147], [-2.518, 2.67, 3.147], [-3.777, 5.341, 3.147], [-2.518, 6.231, 3.147], [-1.259, 1.78, 3.147], [0.0, 2.67, 3.147], [0.004, 0.004, 4.404], [-3.774, 4.452, 4.401], [-2.52, 3.558, 4.41], [-1.256, 4.443, 4.406], [0.006, 3.556, 4.409], [1.261, 4.45, 4.411], [-2.523, 6.227, 5.658], [-3.777, 5.334, 5.66], [-0.004, 2.664, 5.673], [-2.515, 2.668, 5.669], [-1.267, 1.783, 5.67], [-1.259, 5.34, 5.673], [-3.77, 4.416, 6.909], [-0.013, 0.024, 6.922], [1.246, 4.452, 6.937], [-2.508, 3.562, 6.931], [-0.006, 3.561, 6.948], [-1.253, 4.449, 6.946], [-3.768, 5.337, 8.11], [-2.553, 6.22, 8.117], [0.022, 2.597, 8.166], [-2.508, 2.678, 8.18], [-1.292, 5.403, 8.181], [-1.265, 1.781, 8.21], [-2.33, 4.261, 9.58], [1.03, 3.628, 9.574], [0.414, 1.311, 10.242], [-2.831, 1.991, 10.301], [-2.564, 6.119, 11.264], [-0.796, 3.232, 11.278], [-3.026, 3.861, 12.031], [1.141, 4.424, 12.081], [0.676, 2.157, 12.903], [-1.051, 5.073, 12.923], [-1.585, 2.742, 13.812], [-2.336, 7.007, 13.812], [0.432, 4.006, 14.683], [-2.864, 4.69, 14.681], [-0.031, 1.764, 15.534], [-0.902, 5.88, 15.544], [-1.365, 3.639, 16.395], [1.931, 2.955, 16.397], [-3.633, 4.199, 17.266], [0.652, 4.903, 17.267], [-1.609, 5.489, 18.176], [0.117, 2.573, 18.154]]}}], "notes_on_the_results": {"notes": ["the search could add or remove atoms at the chemical potentials given, as if from a reservoir, and the interface energy includes what that gained; had the two crystals been their only source, with pure elements left over, the same cells would give 3.97 J/m², or less if those elements reacted in turn"]}, "run_times": ["structure search with the learned potential PET-MAD, 2 runs (108 to 246 atoms): 666 to 1,199 s each on 16 vCPUs (AMD EPYC).", "r²SCAN relaxation in our DFT code, 2 runs (108 to 246 atoms): 223 to 1,453 s each on 16 vCPUs (Intel Xeon).", "r²SCAN single point in our DFT code (246 atoms): 2,095 s on 16 vCPUs (Intel Xeon).", "r²SCAN single point in our DFT code (108 atoms): 64 s on 16 vCPUs (Intel Xeon)."]}